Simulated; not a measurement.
{"formula": "Sr2PdH6", "space_group": "I4/mmm", "property": "electric field gradients and quadrupole couplings", "method": {"name": "r²SCAN", "program": "our DFT code", "known_error": "In our tests on 74 crystals, 83 quadrupole couplings of various elements lay typically 10% from the measured ones, and within 25% four times in five, though small ones can be far off."}, "notes": ["The gradients are for atoms at rest. Vzz is the tensor's principal value of largest size. A coupling is the size of eQVzz/h, for the isotope's tabulated quadrupole moment Q (Stone, IAEA, INDC(NDS)-0833, 2021). A site's number counts its element's sites in the structure's order.", "The gradient at Pd is what is left of large parts that cancel. In our repeats of gradients over 0.3 × 10²¹ V/m² that passed our other checks, our DFT code's and VASP's sizes differed by over a quarter at 3 of 36 sites of Pd and 12 of 55 of Pt.", "Our tests had no ²H."], "caution": "Some of these results are doubtful; see the notes after them.", "values": {"sites": {"Sr": {"Vzz_1e21_V_per_m2": -0.35, "asymmetry": 0.0, "isotope": "87Sr", "quadrupole_coupling_size_MHz": 2.56, "highest_NQR_line_MHz": 0.427}, "Pd": {"Vzz_1e21_V_per_m2": -9.84, "asymmetry": 0.0, "isotope": "105Pd", "quadrupole_coupling_size_MHz": 157, "highest_NQR_line_MHz": 47.1}, "H1": {"Vzz_1e21_V_per_m2": 0.29, "asymmetry": 0.02, "Vzz_axis": "at right angles to c (towards a neighbouring Pd)", "isotope": "2H", "quadrupole_coupling_size_MHz": 0.02, "highest_NQR_line_MHz": 0.015}, "H2": {"Vzz_1e21_V_per_m2": 0.06, "asymmetry": 0.0, "Vzz_axis": "along c", "isotope": "2H", "quadrupole_coupling_size_MHz": 0.0042, "highest_NQR_line_MHz": 0.0032}, "H3": {"Vzz_1e21_V_per_m2": 0.79, "asymmetry": 0.0, "Vzz_axis": "along c (towards a neighbouring Pd)", "isotope": "2H", "quadrupole_coupling_size_MHz": 0.055, "highest_NQR_line_MHz": 0.041}}}, "structure": {"cell": {"a": 3.831, "c": 14.209}, "sites": [["Sr", "4e", 0, 0, 0.353], ["Pd", "2a", 0, 0, 0], ["H", "4c", 0, 0.5, 0], ["H", "4d", 0, 0.5, 0.25], ["H", "4e", 0, 0, 0.1172]], "relaxed_in": "r²SCAN", "starting_structure": "a calculated one, made by putting other elements into a structure from the Materials Project or the Crystallography Open Database and relaxing it with the learned potential PET-OMat"}, "ground_state": {"method": "r²SCAN", "program": "our DFT code", "energy_above_hull_meV_per_atom": 13, "magnetic_order": "none"}, "notes_on_the_results": {"notes": ["At Sr and Pd, a coarser mesh of k-points may change the gradient by up to a quarter, or by 0.04 × 10²¹ V/m² where it is small.", "The remaining notes are on the crystal's structure and ground state.", "The crystal lies 13 meV per atom above another structure of this formula, one built by analogy with a form of Sr₂PtH₆, in space group Cmce."]}, "run_times": {"this_property": ["Our DFT code, r²SCAN single point with electric field gradients (9 atoms, 3,888 k-points): 10 s on 16 vCPUs (AMD EPYC).", "Our DFT code, r²SCAN single point with electric field gradients (9 atoms, 1,728 k-points): 27 s on 4 vCPUs (Intel Xeon).", "Together these used 4.5 vCPU-minutes."]}}